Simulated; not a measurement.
{"formula": "Ba2TiSnO6", "space_group": "Fm-3m", "property": "point defect", "of": {"defect": "O vacancy"}, "method": {"name": "r²SCAN supercell at one k-point, searched from several starting structures in PBEsol, corrected for its size, and set against HSE06's band edges", "program": "VASP 6.6.1, with our DFT code for the band edges and the permittivity, and pydefect 0.10.1 for the correction", "known_error": "Seven anion vacancies' levels were 0.6 eV from measured ones on average; formation energies were 0.5 eV off for Schottky and Frenkel pairs, nearly all in halides, and a like calculation of neutral oxygen vacancies was 0.8 eV off."}, "notes": ["Charges from +2 to −2 were calculated, in a supercell of 60 atoms whose images lie 9.9 Å apart. There, at one mean-value k-point, away from Γ, VASP relaxed twelve defect structures with PBEsol, and then, with r²SCAN, the best at each charge that the defect held. A relaxation stops, often at its first step in the second functional, once it is predicted to gain under 4 meV more in the first or 8 meV in the second, and that gain is counted. One that runs out of steps may have up to 50 meV left. The size correction (after Kumagai and Oba) uses a static permittivity of 30.", "In such a compound of Ti, HSE06's gap may be too wide as well as too narrow, and the levels' depths err with it. The edges' error also passes into the formation energies of charged states, and of those with a shallow or localised carrier.", "The remaining notes are on the crystal's structure and ground state.", "In a wide-gap oxide of Ti, V, Nb, Ta, Mo or W, the gap in r²SCAN is typically 0 to 15% below the measured edge of absorption, by our tests."], "values": {"host_band_gap_eV": 4.48, "stable_charges": [2, 0], "further_charges_may_be_stable": true, "transition_levels": [{"charges": "+2/0", "above_valence_band_eV": 2.62, "below_conduction_band_eV": 1.86}], "formation_energy_with_fermi_level_at_valence_band_top_eV": {"+2": -3.86, "+1": -1.17, "0": 1.38}, "formation_energy_with_fermi_level_in_mid_gap_eV": 0.62, "growth_for_these_energies": {"favours_the_defect": "most", "chemical_potentials_from_elements_at_0_K_eV": {"O": -3.19}, "in_equilibrium_with": ["elemental Sn", "solid Ba₂TiO₄ from the Materials Project"]}, "opposite_growth": {"chemical_potentials_from_elements_at_0_K_eV": {"O": -1.1}, "in_equilibrium_with": ["O₂ gas at 1000 K and 1 bar"], "adds_to_formation_energy_eV": 2.09}, "capture_of_a_carrier": {"charge_before": 0, "captures": "hole", "zero_phonon_line_eV": 2.55, "relaxation_energy_eV": 1.08, "mean_phonon_energy_meV": 59, "huang_rhys_factor": 18.4, "classical_barrier_to_nonradiative_capture_eV": 0.5, "emission_peak_if_radiative_eV": 1.47, "emission_width_at_300_K_eV": 0.66}}, "structure": {"cell": {"a": 8.124}, "sites": [["Ba", "8c", 0.25, 0.25, 0.25], ["Ti", "4a", 0, 0, 0], ["Sn", "4b", 0.5, 0.5, 0.5], ["O", "24e", 0.2441, 0, 0]], "relaxed_in": "r²SCAN", "starting_structure": "a calculated one from the Alexandria database"}, "ground_state": {"method": "r²SCAN", "program": "our DFT code", "energy_above_hull_meV_per_atom": 0, "magnetic_order": "none"}, "notes_on_the_results": {"notes": ["Aligned by the mean electrostatic potential, HSE06's valence-band top lies 0.78 eV below r²SCAN's, and its conduction-band bottom 0.34 eV above r²SCAN's, whose gap is 3.37 eV with the supercell's settings. These values leave out spin–orbit coupling, which hardly changes the ground state's gap. Unless it is said below, a deep level stays put while those edges move, so its depth changes by that edge's shift.", "The level (+2/0) takes more than one electron at once, but there the charge +1 lies 0.07 eV higher, so near that a negative U isn't shown.", "At a charge of +2, its nearest Ti (at first 1.98 Å away) moves about 0.25 Å outwards, and its nearest Sn (at first 2.08 Å away) moves about 0.15 Å outwards. At a charge of 0, its nearest Ti (at first 1.98 Å away) moves about 0.2 Å outwards, and its nearest Sn (at first 2.08 Å away) moves about 0.2 Å inwards.", "At a charge of 0 the defect can capture a hole from the valence-band top, which frees 2.55 eV. The atoms then move, by 2.4 amu^½ Å in mass-weighted distance, and give 1.08 eV to phonons, so the emission peaks at 1.47 eV. Of that relaxation, 0.35 eV is the correction for the cell's size, mostly for the ions' polarisation beyond it. The motion and its forces are only those within the cell. By the forces that set off that motion, the phonons' mean energy is 59 meV, and so the Huang–Rhys factor is 18. That makes the band 0.59 eV wide at half its height in the cold, and 0.66 eV at 300 K. The two states' parabolas cross 0.50 eV up, which is the classical barrier to capture without light. Any error in HSE06's gap passes into these energies. This capture is at the level (+1/0), 2.55 eV above the valence-band top and 1.93 eV below the conduction-band bottom. That isn't among the levels above, since the state at a charge of +1 misses being stable by 0.07 eV where it comes nearest. In that state, with one unpaired electron and 31% of the atoms' spin on one Sn, its nearest Ti (at first 1.98 Å away) moves about 0.2 Å outwards, and its nearest Sn (at first 2.08 Å away) moves by under 0.05 Å on average. Stiff modes rule the phonons' mean energy, so the Huang–Rhys factor is a lower bound. The hole is taken from its band's edge, though by this method it first traps itself in this crystal, by 0.24 eV, which would lower the zero-phonon line by as much. In our tests in GaN, this method's emission peaks were 0.15 to 0.9 eV too low.", "O₂ is taken as no richer than at 1000 K and 1 bar, and all else is at 0 K. With the Fermi level less than 1.93 eV above the valence-band top its energy is below zero, so it would form until it had pushed the Fermi level back."]}, "run_times": {"this_property": ["Our DFT code, HSE06 single point (10 atoms, 4×4×4 k-mesh): 8 s on 16 vCPUs (AMD EPYC).", "Our DFT code, r²SCAN single point with band energies (10 atoms, 5×5×5 k-mesh, bands at 4 k-points): 8 s on 4 vCPUs (Intel Xeon).", "Our DFT code, r²SCAN DFPT Γ-point phonons, permittivity and Born charges with their ground state (10 atoms, 4×4×4 k-mesh, further k-points of its own for the field's response): 24 s on 4 vCPUs (AMD EPYC).", "pydefect, finite-size charge corrections, 13 runs: 1 to 3 s each on 4 vCPUs (AMD EPYC), summing to 26 s.", "Its runs, timed or not, include those on the perfect crystal, and any on an element, but not those behind its hull of competing phases."]}}